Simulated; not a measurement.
{"formula": "TlCoInF6", "space_group": "C2/m", "property": "Bader charges", "method": {"name": "r²SCAN+U (U = 2.3 eV on Co), with Bader's analysis of the density", "program": "our DFT code", "known_error": "In our tests on over 100 crystals, our DFT code's and VASP's mean charges of an element differed by 0.01 e in the median, and by about 0.3 e at most, in perchlorates, where our DFT code's match a calculation with all the electrons."}, "notes": ["A Bader charge is not an oxidation state: in a salt it's usually smaller, and in an alloy it also counts how the atoms share the space.", "Our own script averages the atoms' charges, and gives any maximum of the density on a bond between two like atoms of a non-metal or metalloid to those atoms.", "The values leave out spin–orbit coupling.", "The remaining notes are on the crystal's structure and ground state.", "In our tests on five chlorides and bromides, the gap in r²SCAN with a U was up to 1.5 eV too narrow. We have tested no fluoride, whose gap may be several eV too narrow.", "With spin–orbit coupling a gap in r²SCAN+U is usually too narrow, so it needn't be nearer the real one than the gap without.", "r²SCAN+U can choose the wrong magnetic order, or give one to a crystal that really has none.", "With a U, an order of the d orbitals can distort a crystal far more than it really does."], "structure": {"cell": {"a": 13.405, "b": 7.431, "c": 7.757, "beta": 125.29}, "sites": [["Tl", "4i", 0.4612, 0, 0.7136], ["Co", "4e", 0.25, 0.25, 0], ["In", "2a", 0, 0, 0], ["In", "2c", 0, 0, 0.5], ["F", "4i", 0.0742, 0, 0.3242], ["F", "4i", 0.3089, 0, 0.0528], ["F", "8j", 0.1153, 0.2083, 0.6851], ["F", "8j", 0.116, 0.2081, 0.0483]], "relaxed_in": "r²SCAN+U (U = 2.3 eV on Co)", "starting_structure": "a calculated one from the Alexandria database"}, "values": {"mean_charges_e": {"Tl": 0.9, "Co": 1.56, "In": 2.2, "F": -0.78}, "mean_basin_volumes_Å3": {"Tl": 34.1, "Co": 9.1, "In": 11.2, "F": 15.4}}, "ground_state": {"method": "r²SCAN+U", "program": "our DFT code", "energy_above_hull_meV_per_atom": 30, "magnetic_order": "antiferromagnetic"}, "notes_on_the_results": {"notes": ["The basins leave out 7% of the cell, where the density is under 0.001 electrons per bohr³.", "The remaining notes are on the crystal's structure and ground state.", "The crystal's relaxation began in space group Imma with 18 atoms in the primitive cell, and didn't keep that symmetry."]}, "run_times": {"this_property": ["Our DFT code, r²SCAN+U single point with Bader charges (18 atoms, 5×5×5 k-mesh, spin-polarised): 75 s on 16 vCPUs (Intel Xeon)."]}}